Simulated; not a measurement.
{"formula": "YCu3O2(SeO3)2Cl", "space_group": "Pmmn", "property": "effective masses", "method": {"name": "r²SCAN without spin–orbit coupling or phonons, as the bare bands' conductivity masses, averaged over each edge's carriers at 300 K", "program": "The DFT code and BoltzTraP2 26.3.1"}, "notes": ["A carrier's mass is the harmonic mean over directions.", "The distance to the next band is the least at one k-point, among the states within 0.1 eV of the edge.", "A density-of-states mass is that of one band with both spins which would hold as many carriers.", "The moments are held in their order, which a real crystal may have lost at 300 K. Another order, even of nearly the same energy, can halve or double a heavy mass.", "Coordinates of k are in the reciprocal axes of the conventional cell.", "The remaining notes are on the crystal's structure and ground state.", "r²SCAN can choose the wrong magnetic order, or give one to a crystal that really has none."], "caution": "Some of these results are doubtful; see the notes after them.", "values": {"electron_mass_mₑ": 3.6, "electron_masses_by_direction_mₑ": {"along c": 3.1, "along a": 3.2, "along b": 4.7}, "electron_density_of_states_mass_mₑ": 2.9, "effective_density_of_conduction_states_at_300_K_per_cm3": 1.2e+20, "conduction_bottom_at": "near k = (0, 0.37, 0)", "distance_to_the_next_conduction_band_of_its_spin_eV": 0.0, "distance_to_the_conduction_bottom_of_the_other_spin_eV": 1.63, "hole_mass_mₑ": 2.1, "hole_masses_by_direction_mₑ": {"along b": 1.0, "along a": 2.6, "along c": 12}, "hole_density_of_states_mass_mₑ": 1.7, "effective_density_of_valence_states_at_300_K_per_cm3": 5.6e+19, "valence_top_at": "Γ", "distance_to_the_next_valence_band_of_its_spin_eV": 0.25, "distance_to_the_valence_top_of_the_other_spin_eV": 0.18}, "structure": {"origin_choice": 2, "cell": {"a": 6.291, "b": 9.458, "c": 6.99}, "sites": [["Y", "2a", 0.25, 0.25, 0.2646], ["Cu", "2a", 0.25, 0.25, 0.795], ["Cu", "4c", 0, 0, 0], ["Se", "4e", 0.25, 0.5601, 0.591], ["Cl", "2b", 0.25, 0.75, 0.1437], ["O", "4e", 0.25, 0.1114, 0.9955], ["O", "4e", 0.25, 0.1199, 0.5753], ["O", "8g", 0.0384, 0.5877, 0.7396]], "relaxed_in": "r²SCAN", "starting_structure": "a calculated one from the Materials Project"}, "ground_state": {"method": "r²SCAN", "program": "dft", "energy_above_hull_meV_per_atom": 0, "magnetic_order": "ferromagnetic", "kind_of_order_is_decided_in_this_method": false}, "notes_on_the_results": {"notes": ["HSE06 puts the conduction bottom at zone-boundary point k = (0, 0, 0.5), so the electrons' masses may differ from these.", "HSE06 puts the valence top near k = (0, 0, 0.07), so the holes' masses may differ from these.", "The gap of these bands, 1.03 eV, is well under HSE06's, 3.36, but HSE06 can overstate the gaps of such compounds, so either may be the nearer.", "The remaining notes are on the crystal's structure and ground state.", "The magnetic order is undecided, since the lowest states are too close to rank with confidence.", "The gap depends on the order: in r²SCAN and on the same k-points, another state, with opposed spins and no net moment, has a gap that is 0.11 eV wider.", "Without a U, the gap in r²SCAN of a compound with moments on an open d shell can be several times too narrow."], "on_the_method": {"known_error": "We have no test on magnets or on bands as narrow as its electrons', whose masses depend strongly on the functional, and whose real carriers often hop as small polarons."}}, "run_times": {"this_property": ["r²SCAN single point with band energies, 7 runs (30 atoms, 96 k-points, spin-polarised): from 19 s (bands at 1 k-point) to 2.1 min (bands at 320 k-points) on 16 vCPUs (AMD EPYC), summing to 7.6 min.", "BoltzTraP2, band interpolation and Boltzmann transport (30 atoms, 12 bands, 466 irreducible k-points): 14 s on 4 vCPUs (AMD EPYC).", "Together these used 2.0 vCPU-hours."]}}